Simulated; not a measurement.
{"film": "Rh", "face": "Rh(111)", "precursor": "Rh(C2H4)2(acac)", "co_reactants": ["CH3CH2OH"], "abbreviations": {"Hacac": "acetylacetone (enol), C5H8O2", "acac": "acetylacetonate, C5H7O2"}, "about": "A calculated cycle of thermal atomic layer deposition (ALD), in growth on one face of the film itself, so it says nothing of nucleation on another material. Its values are calculated, and use a measurement only where they say so. The precursor and the process may never have been tried, and volatility wasn't calculated. * marks an adsorbed species, (g) a gas and (s) a solid. Formulas show which atoms are joined, and no multiple bonds.", "caveat": "In rev-vdW-DF2's tests of this slab with Cl, CO and an adatom, a finer k-mesh than the energies' moved an energy of adsorption by up to 0.01 eV (0.6%), a wider cell (where the site was the same) by 0.04 eV (2.1%), and more held layers by 0.06 eV (3.0%), where the percentages are of those energies' mean size. The clean slab has no moment in rev-vdW-DF2, but r²SCAN+rVV10 has a magnetic state that is 3 meV an atom lower, which isn't used.", "series": ["Thermal ALD on Rh(111) with CH3CH2OH, in which the metal's precursor changes", "Thermal ALD on Rh(111) from Rh(C2H4)2(acac), in which the co-reactant changes", "Thermal ALD from Rh(C2H4)2(acac) and CH3CH2OH, in which the film or its face changes"], "conditions": "Rh(C2H4)2(acac) at 10 Pa for 2 s, then CH3CH2OH at 100 Pa for 10 s, each followed by 5 s in vacuum.", "method": {"slab": "The slab was cut from the crystal at rev-vdW-DF2's lattice (a = 3.811 Å), and is 6.6 Å thick, with its lowest 50% of atoms held.", "dft": "Plane-wave PAW DFT in our DFT code. Each adsorbed fragment and each step was calculated alone on a slab about 11 to 14 Å wide. Learned potentials proposed poses and paths, and rev-vdW-DF2 gave the structures and the adsorbates' harmonic vibrations. r²SCAN+rVV10, optB88-vdW and RPBE are single points on those. optB88-vdW is close kin to rev-vdW-DF2, so their agreement shows little. RPBE has no dispersion, and can leave a molecule unbound on those structures, which acts as a false barrier to its landing, so its kinetics means little for bulky precursors.", "network": "The steps were listed by rule: the loss of each ligand, the scissions of small fragments, chosen transfers of H and of ligands, and the ways to volatile products. A step outside that list may be faster. A metal complex or silane that any of our cycles doses is taken only in the pose in which it lands, even where a step makes it on the face. Some have a form that is lower by 0.2 to about 2 eV, so such a step can be far too slow. A larger ligand breaks down only by the one or two routes that a rough search with the learned potential PET-MAD found easiest, and takes H in one order. That choice matters: for one Ru precursor, adding other cycles' carbon fragments cut the growth 7 to 600 times, and the precursor's own deposition thousands of times.", "rates": "Harmonic transition-state theory, on the adsorbates' own modes less a saddle's lowest, with those under 50 cm⁻¹ raised to that, and ideal gases with their full entropy. There's no tunnelling, and equivalent paths count once. Diffusion and a molecule's landing in its adsorbed state are assumed to have no barrier. An atom joins or leaves a solid, with no barrier, as a bare adatom. On a flat face a lone one usually lies well above the solid, so the last ligand may leave more easily at a real step or island. A metal atom can also do so with one of the face's O, as at a kink, and in a further run with one halogen. Either can give etching, which may or may not be real. Where DFT's layers of a compound film's own elements, or of Al or Zn, gather into islands, atoms also pass straight between those and the solids, which can speed etching as well as growth, though a step's values are a lone adatom's. Other atoms first have to leave theirs.", "simulation": "Our own mean-field rate equations, with 15 sites a nm² and nothing fitted to measurements, ran from the clean face for up to 100 cycles. Residues can go on building up for thousands, so even a growth that isn't marked as still changing may later fall, or stop. By-products never return, one with a metal, Si or B but no C or H leaves no faster than its vapour pressure in that functional allows (where it isn't also a reactant, and the calculated solids and 100 Pa of O2 can make it up; RPBE's is often many powers of ten above the others', and can give false etching), and the face keeps its structure. In a cycle, residues stay on top and block the face, and a solid that their chemical potentials favour is only noted. The precursor was also run by itself, on the steps that all its cycles on this face share, and once more with its metal's carbides, nitrides, oxides and phosphides free to grow and one atomic layer of the film within reach. Any carbon of its own can also become graphite, with no barrier, in a third such run, and in no other. In those three its own O, and its N except on a nitride, are crowded as its other fragments are. No other solid has a surface of its own, so the model can miss the growth of an oxide that ends a real window. The cycles ended sooner only where they repeated exactly, or were very slow to integrate. Any others are marked as still changing if their deposit varied by over 5% plus 0.005 atoms a nm² in the last 30, unless they swing. A swing's mean can depend on the time steps. Bare foreign adatoms that are under 1e-20 a site name no solid, unless the face also holds islands of them, or bare carbon chains.", "crowding": "A fragment's binding weakens as in DFT's layers of it, or of one with the same two or more atoms other than H, and steeply beyond the densest, which a small cell can make too sharp for a large ligand. Any other, and NH3, is raised by the layer's spreading pressure times its van der Waals footprint, and if it's volatile by at most its binding. Any attraction in DFT's layers is left out, unless single atoms gather into islands. A gas with a calculated vapour pressure counts as volatile above 1e-4 Pa, a sharp switch that can itself start or stop the growth. Only this cycle's own layers lend their curves, so another cycle on this face may crowd the same fragment differently. A molecule that may lie on top of the layer takes almost no room, so one that evaporates slowly can pile up past a layer. A metal complex's saddle is raised as its reactants are, and any other by the mean of its two sides. There are no hydrogen bonds between unlike species, so NH3 and H2O are hindered too much. In 5678 of our rev-vdW-DF2 calculations of a fragment or a saddle in a layer of another, made after this rule was chosen, the mean rise was 0.52 eV, and 0.80 eV by this rule, whose mean error was 0.50 eV (77% of the rises' mean size). 40% of those layers were of O, CO, Cl or F, and 75% on pure metals. A full layer can jam, since a step's products need their whole size in it, which can give a false lack of growth. Growth can be very sensitive to those sizes: making one residue 7% smaller cut one cycle's a hundredfold, and giving fragments that differ only in H their own sizes, in place of one, moved some onsets by over 200 K, in several functionals alike. The model also assumes that H crowds only H, that bare metal atoms crowd only each other, that a co-reactant's own O, N, halogen, Si, B, Al or Zn species crowd only each other (but for O beside a halide or oxide precursor), and that all the rest crowd each other. In DFT's layers those groups do crowd each other. The assumption stands in for a real layer's defects and for reactions on top of it, so the groups' amounts can add up to more than a real face holds. One further run has a single group. Where a layer was calculated in two cells, and its lone fragment binds more strongly in the wider one than in the narrower, that gain is left out, as is any smaller repulsion."}, "checks_against_measurements": ["This model missed our pass mark against published processes (70% of each outcome right, and temperatures within 50 K, better than guessing their median and 75% in order). So did an earlier version, whose cases guided its changes. It ran at its own doses, on flat faces, and is fitted to no case, but wasn't built blind to any. Growth counted, self-limited or not, at any temperature that the paper tried, unless one foreign solid stayed favoured. The figures are rev-vdW-DF2's. Its new cases are too few for a pass. Of 6 processes that grew the metal, it grew it in 3, but all of those are just old cases with one more dose. In 6 that grew an oxide or a nitride, it grew no metal, but nothing else either. For 7 precursors, its temperatures of decomposition were a mean 219 K from the published ones (42% of the absolute temperature; +162 K with its sign), or 120 K (23%; +40 K) if their carbon can become graphite, against 85 K for guessing their median. Many of the published ones are only upper bounds, and one is disputed. On the old cases, which are no test of the changes, it grew the metal in 19 of the 24 that did (RPBE in 4, and rev-vdW-DF2 in 2 if every adsorbate crowds every other), and wrongly in 3 of the 11 that didn't. It was off by 78 K (16%; +58 K) in 18 lowest reported temperatures of growth, against 47 K for guessing, and by 267 K (50%; +255 K) in 8 of decomposition, or 126 K (24%; +37 K) with graphite, against 86 K. Temperatures outside 50 to 650 °C count as those ends, and without graphite 9 of the 15 precursors didn't decompose below 650 °C. Most of the processes that grew the metal burn the ligands of Ru, Rh or Ir, and none confirms the model's growth from a chloride, or of a silicide or an aluminide.", "Against the tabulated enthalpies of 26 whole reactions of 12 precursors (halides, carbonyls and RuO₄), for each molecule of precursor, the mean absolute error was 1.57 eV (47% of the mean size) in rev-vdW-DF2, 1.59 (47%) in r²SCAN+rVV10, 1.94 (57%) in optB88-vdW and 1.76 (52%) in RPBE. Every one was too far uphill in every method, so the methods' spread doesn't show this error. VASP repeated three of them in all but RPBE, and was a further 0.05 to 0.36 eV uphill (2% to 13% of the error). In rev-vdW-DF2, 93 differences between them of over 0.3 eV (5.1 on average) were 15% off, and 95% had the right sign. So rev-vdW-DF2 missed our pass mark (0.5 eV and 15%). For 3 that burn two precursors' ligands, the mean absolute error was 5.53 eV (8.9% of the mean size) in rev-vdW-DF2, 4.46 (7.1%) in r²SCAN+rVV10, 5.67 (9.1%) in optB88-vdW and 4.88 (7.8%) in RPBE. So rev-vdW-DF2 missed our pass mark (the same).", "Against 15 barriers of small molecules on Ru, Rh, Ir and NiAl, derived from measurements (three are those of functionals that match molecular beams, one of them RPBE), the mean absolute error was 0.41 eV (46% of the mean size) in rev-vdW-DF2, 0.50 (55%) in r²SCAN+rVV10, 0.35 (39%) in optB88-vdW and 0.16 (18%) in RPBE. On average rev-vdW-DF2 put the 7 from the gas 0.56 eV (77%) too low, the 5 splittings on the surface 0.29 eV (31%) too low and the 3 recombinations 0.28 eV (22%) too high. In rev-vdW-DF2, 29 differences between them of over 0.2 eV (0.87 on average) were 58% off, and 86% had the right sign. So rev-vdW-DF2 missed our pass mark (0.2 eV and 25%, with differences under 50% off and 85% right in sign). RPBE met it. Trends between faces are barely tested. No measured case had a halogen, a precursor or a large ligand, or was on Mo or a silicide.", "Against 9 binding energies of H, O and small molecules on Ru, Rh and Ir, derived from measurements, the mean absolute error was 0.33 eV (29% of the mean size) in rev-vdW-DF2, 0.49 (43%) in r²SCAN+rVV10, 0.33 (29%) in optB88-vdW and 0.29 (25%) in RPBE. In rev-vdW-DF2, all of them were too strong. RPBE's error is mostly that of NH₃ and two alkanes, which it binds too weakly or not at all. In rev-vdW-DF2, 7 differences between them of over 0.2 eV (0.61 on average) were 25% off, and 100% had the right sign. So rev-vdW-DF2 missed our pass mark (0.2 eV and 25%, with differences under 50% off and 85% right in sign). Trends between faces are barely tested. No measured case had a halogen, a precursor or a large ligand, or was on Mo or a compound."], "this_network": {"fragments": 64, "steps": {"with a saddle": 95, "with no saddle on their lowest proposed path": 1, "with an estimated top": 1}, "layers": 12}, "how_steps_are_given": "Each functional's list is the reaction energy and the barrier (electronic, in eV), and log10 of the rate constant per second at 200, 300 and 400 °C. All are for the bare face, and count from reactants that lie apart, so crowding changes them. A rate is the constant times each reactant's coverage, and a landing's is for one site at its dose's pressure. The bonds and the prefactor are rev-vdW-DF2's, and the prefactor goes with the electronic barrier at 300 °C. The lists of fastest steps rank only scissions, chosen transfers and desorption, and not additions or most other reverse steps, which may be faster.", "cycle": {"simulation": "rev-vdW-DF2's at 650 °C", "outcome": "self-limited growth, with solid C favoured", "its last cycle's balance for each Rh atom, to two figures, without traces but with side reactions, which an endless supply of gas can make huge": "Rh(C2H4)2(acac)(g) + 160 CH3CH2OH(g) → Rh(s) + 14 CH2CHOH(g) + 53 CH3CHO(g) + 41 CH2CO(g) + 2 C2H4(g) + 26 C2H2(g) + 51 CO(g) + 270 H2(g)", "route": "One closed route along that cycle's net flows, for one unit of Rh. Others run beside it, so its net reaction needn't be the balance.", "net": {"reaction": "Rh(C2H4)2(acac)(g) + 1/2 CH3CH2OH(g) → Rh(s) + 3/2 CH2CO(g) + 2 C2H4(g) + C2H2(g) + CO(g) + 5/2 H2(g)", "electronic energy, and free energy at 200, 300 and 400 °C with each gas at 1 bar, in eV": {"rev-vdW-DF2": [6.83, 1.28, 0.32, -0.65], "r²SCAN+rVV10": [7.58, 2.03, 1.07, 0.1], "optB88-vdW": [6.7, 1.15, 0.18, -0.78], "RPBE": [5.79, 0.24, -0.72, -1.69]}, "agreement": "The functionals disagree on the sign at 300 °C, where they differ by up to 1.79 eV, or 313% of its mean size.", "by_other_methods": {"about": "Enthalpy at 298 K, partly from measurement. The gases and the solid's free atoms are in each method, in Gaussians, with rev-vdW-DF2's vibrations. The atoms condense by their elements' measured enthalpies of sublimation (CRC Handbook, 2000), and a compound forms from its elements in rev-vdW-DF2. It has no spin–orbit coupling, whose lowering of a heavy atom would put deposition further downhill. No rate or simulation uses it. Against the tabulated enthalpies of 12 reductions of gaseous halides and oxides by H₂, the mean absolute error was 0.46 eV (20% of the mean size) in ωB97M-V, 0.55 (23%) in ωB97M(2) and 0.35 (15%) in CCSD(T). So ωB97M-V missed our pass mark (0.5 eV and 15%). On the 26 reactions by which the slabs' methods were checked, the mean absolute error was 0.72 eV (21% of the mean size) in ωB97M-V, 0.85 (25%) in ωB97M(2) and 0.32 (9.4%) in CCSD(T). On the 3 that burn ligands, the mean absolute error was 1.68 eV (2.7% of the mean size) in ωB97M-V, 1.68 (2.7%) in ωB97M(2) and 0.32 (2.1%) in CCSD(T) (on the 1 that gave a value). No scored case had Rh or Ir.", "enthalpy_at_25_°C_eV": {"CCSD(T)": 5.42, "ωB97M-V": 5.2, "ωB97M(2)": 5.7}}}, "doses": [{"dose": "Rh(C2H4)2(acac)", "sum": "Rh(C2H4)2(acac)(g) → Rh(s) + CH2CO(g) + 2 C2H4(g) + CO(g) + 5/2 H2(g) + 2 C*", "steps": [{"step": "Rh(C2H4)2(acac)(g) → Rh(C2H4)2(acac)*", "rev-vdW-DF2": [-2.46, 0.0, 3.7, 3.7, 3.6], "r²SCAN+rVV10": [-3.12, 0.0, 3.7, 3.7, 3.6], "optB88-vdW": [-2.48, 0.0, 3.7, 3.7, 3.6], "RPBE": [0.47, 0.47, -8.3, -7.4, -6.8]}, {"step": "Rh(C2H4)2(acac)* → Rh(C2H4)2* + acac*", "rev-vdW-DF2": [0.0, 0.45, 9.1, 9.9, 10.5], "r²SCAN+rVV10": [0.02, 0.56, 7.9, 8.9, 9.7], "optB88-vdW": [0.07, 0.45, 9.0, 9.9, 10.5], "RPBE": [-0.17, 0.38, 9.8, 10.5, 11.0], "bonds_at_the_saddle": "Rh–O 2.90 Å", "log10_prefactor": 13.9}, {"step": "acac* → CH3C(O)CHC(CH2)O* + H*", "rev-vdW-DF2": [-0.29, 0.39, 10.5, 11.1, 11.4], "r²SCAN+rVV10": [-0.41, 0.32, 11.2, 11.6, 11.9], "optB88-vdW": [-0.25, 0.46, 9.8, 10.4, 10.9], "RPBE": [-0.26, 0.43, 10.1, 10.7, 11.2], "bonds_at_the_saddle": "C–H 1.42 Å", "log10_prefactor": 14.5}, {"step": "CH3C(O)CHC(CH2)O* → CH2C(O)CHC(CH2)O* + H*", "rev-vdW-DF2": [-0.4, 0.26, 10.7, 10.9, 11.1], "r²SCAN+rVV10": [-0.52, 0.2, 11.3, 11.4, 11.6], "optB88-vdW": [-0.29, 0.39, 9.3, 9.8, 10.2], "RPBE": [-0.12, 0.52, 7.9, 8.7, 9.2], "bonds_at_the_saddle": "C–H 1.44 Å", "log10_prefactor": 13.2}, {"step": "CH2C(O)CHC(CH2)O* → CH2C(O)CHC(CH)O* + H*", "rev-vdW-DF2": [0.54, 1.13, 3.2, 5.1, 6.4], "r²SCAN+rVV10": [0.63, 1.24, 2.0, 4.1, 5.5], "optB88-vdW": [0.62, 1.2, 2.4, 4.4, 5.8], "RPBE": [0.38, 0.99, 4.7, 6.3, 7.4], "bonds_at_the_saddle": "C–H 1.58 Å", "log10_prefactor": 15.0}, {"step": "CH2C(O)CHC(CH)O* → CH2C(O)CHCO* + CH*", "rev-vdW-DF2": [-0.68, 0.52, 7.8, 8.7, 9.4], "r²SCAN+rVV10": [-0.86, 0.52, 7.8, 8.7, 9.4], "optB88-vdW": [-0.59, 0.6, 7.0, 8.1, 8.8], "RPBE": [-0.45, 0.65, 6.4, 7.6, 8.4], "bonds_at_the_saddle": "C–C 1.82 Å", "log10_prefactor": 13.3}, {"step": "Rh(C2H4)2* → Rh(C2H4)* + C2H4*", "rev-vdW-DF2": [-0.11, 0.09, 11.3, 11.4, 11.5], "r²SCAN+rVV10": [-0.08, 0.11, 11.2, 11.4, 11.5], "optB88-vdW": [-0.11, 0.11, 11.2, 11.3, 11.4], "RPBE": [-0.23, 0.16, 10.7, 10.9, 11.1], "bonds_at_the_saddle": "Rh–C 2.60 Å", "log10_prefactor": 12.3}, {"step": "CH2C(O)CHCO* → CH2C(CH)O* + CO*", "rev-vdW-DF2": [-0.26, 0.82, 5.4, 6.9, 7.9], "r²SCAN+rVV10": [-0.28, 0.91, 4.4, 6.1, 7.3], "optB88-vdW": [-0.23, 0.81, 5.5, 7.0, 8.0], "RPBE": [-0.44, 0.6, 7.7, 8.8, 9.6], "bonds_at_the_saddle": "C–C 1.83 Å", "log10_prefactor": 14.1}, {"step": "CH2C(CH)O* → CH2C(C)O* + H*", "rev-vdW-DF2": [-0.1, 0.45, 10.3, 10.9, 11.4], "r²SCAN+rVV10": [-0.17, 0.56, 9.1, 10.0, 10.6], "optB88-vdW": [-0.02, 0.47, 10.1, 10.8, 11.3], "RPBE": [-0.04, 0.23, 12.6, 12.9, 13.1], "bonds_at_the_saddle": "C–H 1.55 Å", "log10_prefactor": 14.9}, {"step": "CH2C(C)O* → CH2CO* + C*", "rev-vdW-DF2": [-0.29, 0.55, 8.4, 9.3, 10.0], "r²SCAN+rVV10": [-0.39, 0.65, 7.3, 8.5, 9.3], "optB88-vdW": [-0.27, 0.54, 8.5, 9.4, 10.1], "RPBE": [-0.27, 0.39, 10.1, 10.8, 11.2], "bonds_at_the_saddle": "C–C 1.99 Å", "log10_prefactor": 14.2}, {"step": "Rh(C2H4)* → Rh* + C2H4*", "rev-vdW-DF2": [0.35, 0.52, 6.8, 7.7, 8.4], "r²SCAN+rVV10": [0.32, 0.46, 7.4, 8.2, 8.8], "optB88-vdW": [0.35, 0.52, 6.7, 7.7, 8.3], "RPBE": [0.61, 0.83, 3.4, 4.9, 6.0], "bonds_at_the_saddle": "Rh–C 2.78 Å", "log10_prefactor": 12.3}, {"step": "CH2CO* → CH2CO(g)", "rev-vdW-DF2": [1.78, 1.78, -0.5, 2.7, 4.9], "r²SCAN+rVV10": [2.08, 2.08, -3.7, 0.0, 2.6], "optB88-vdW": [1.71, 1.71, 0.2, 3.3, 5.4], "RPBE": [0.81, 0.81, 9.8, 11.2, 12.1], "log10_prefactor": 18.3}, {"step": "C2H4* → C2H4(g)", "times": "2", "rev-vdW-DF2": [1.26, 1.26, 3.3, 5.4, 6.9], "r²SCAN+rVV10": [1.49, 1.49, 0.7, 3.3, 5.1], "optB88-vdW": [1.23, 1.23, 3.6, 5.7, 7.2], "RPBE": [0.51, 0.51, 11.2, 12.0, 12.5], "log10_prefactor": 16.5}, {"step": "CO* → CO(g)", "rev-vdW-DF2": [2.1, 2.1, -5.7, -1.9, 0.7], "r²SCAN+rVV10": [2.3, 2.3, -7.8, -3.7, -0.8], "optB88-vdW": [2.0, 2.0, -4.6, -1.0, 1.5], "RPBE": [1.58, 1.58, -0.2, 2.7, 4.6], "log10_prefactor": 16.6}, {"step": "CH* → C* + H*", "rev-vdW-DF2": [0.28, 1.03, 3.5, 5.2, 6.4], "r²SCAN+rVV10": [0.17, 0.98, 3.9, 5.6, 6.8], "optB88-vdW": [0.35, 1.09, 2.8, 4.6, 5.9], "RPBE": [0.37, 1.1, 2.7, 4.5, 5.9], "bonds_at_the_saddle": "C–H 1.61 Å", "log10_prefactor": 14.2}, {"step": "2 H* → H2*, with no saddle by assumption", "times": "5/2", "note": "Many starts of H2* fell apart as they relaxed on the learned potential PET-MAD, so the simulation lets it split and rejoin with no saddle, beside any path that has one. DFT didn't test that.", "reaction_energy_eV": {"rev-vdW-DF2": 0.57, "r²SCAN+rVV10": 0.62, "optB88-vdW": 0.53, "RPBE": 0.53}}, {"step": "H2* → H2(g)", "times": "5/2", "rev-vdW-DF2": [0.47, 0.47, 9.4, 10.2, 10.7], "r²SCAN+rVV10": [0.65, 0.65, 7.4, 8.6, 9.3], "optB88-vdW": [0.39, 0.39, 10.3, 10.9, 11.3], "RPBE": [0.22, 0.22, 12.0, 12.3, 12.6], "log10_prefactor": 14.3}, {"step": "Rh* → Rh(s)", "reaction_energy_eV": {"rev-vdW-DF2": -1.55, "r²SCAN+rVV10": -1.62, "optB88-vdW": -1.47, "RPBE": -1.36}}]}, {"dose": "CH3CH2OH", "sum": "1/2 CH3CH2OH(g) + 2 C* → 1/2 CH2CO(g) + C2H2(g)", "steps": [{"step": "CH3CH2OH(g) → CH3CH2OH*", "times": "1/2", "rev-vdW-DF2": [-0.75, 0.0, 5.1, 5.0, 5.0], "r²SCAN+rVV10": [-0.95, 0.0, 5.1, 5.0, 5.0], "optB88-vdW": [-0.81, 0.0, 5.1, 5.0, 5.0], "RPBE": [0.05, 0.05, 0.6, 0.9, 1.2]}, {"step": "CH3CH2OH* → CH3CHOH* + H*", "times": "1/2", "rev-vdW-DF2": [-0.14, 0.68, 7.4, 8.4, 9.1], "r²SCAN+rVV10": [-0.23, 0.71, 7.0, 8.1, 8.8], "optB88-vdW": [-0.05, 0.77, 6.4, 7.6, 8.4], "RPBE": [0.11, 0.73, 6.8, 7.9, 8.7], "bonds_at_the_saddle": "C–H 1.54 Å", "log10_prefactor": 14.3}, {"step": "CH3CHOH* → CH3COH* + H*", "times": "1/2", "rev-vdW-DF2": [-0.32, 0.36, 10.2, 10.6, 11.0], "r²SCAN+rVV10": [-0.33, 0.31, 10.7, 11.1, 11.3], "optB88-vdW": [-0.25, 0.47, 9.0, 9.7, 10.2], "RPBE": [-0.41, 0.5, 8.7, 9.5, 10.0], "bonds_at_the_saddle": "C–H 1.49 Å", "log10_prefactor": 13.9}, {"step": "CH3COH* → CH3CO* + H*", "times": "1/2", "rev-vdW-DF2": [-0.59, 0.46, 10.0, 10.5, 10.9], "r²SCAN+rVV10": [-0.71, 0.5, 9.6, 10.2, 10.7], "optB88-vdW": [-0.57, 0.49, 9.7, 10.3, 10.7], "RPBE": [-0.47, 0.53, 9.3, 9.9, 10.5], "bonds_at_the_saddle": "O–H 1.40 Å", "log10_prefactor": 14.6}, {"step": "CH3CO* → CH2CO* + H*", "times": "1/2", "rev-vdW-DF2": [0.13, 0.73, 5.7, 6.8, 7.6], "r²SCAN+rVV10": [0.04, 0.68, 6.3, 7.3, 8.0], "optB88-vdW": [0.26, 0.86, 4.3, 5.6, 6.6], "RPBE": [0.43, 1.0, 2.9, 4.5, 5.6], "bonds_at_the_saddle": "C–H 1.52 Å", "log10_prefactor": 13.2}, {"step": "CH2CO* → CH2CO(g)", "times": "1/2", "values": "as above"}, {"step": "2 C* → C2*", "rev-vdW-DF2": [0.73, 1.74, -5.2, -2.0, 0.2], "r²SCAN+rVV10": [0.9, 1.87, -6.6, -3.1, -0.7], "optB88-vdW": [0.69, 1.71, -4.9, -1.7, 0.5], "RPBE": [0.64, 1.68, -4.6, -1.5, 0.7], "bonds_at_the_saddle": "C–C 2.29 Å", "log10_prefactor": 13.3}, {"step": "C2* + H* → CHC*", "rev-vdW-DF2": [-0.56, 0.76, 5.5, 6.9, 7.9], "r²SCAN+rVV10": [-0.49, 0.82, 4.8, 6.4, 7.4], "optB88-vdW": [-0.6, 0.76, 5.5, 6.9, 7.9], "RPBE": [-0.59, 0.76, 5.5, 6.9, 7.9], "bonds_at_the_saddle": "C–H 1.63 Å", "log10_prefactor": 13.6}, {"step": "CHC* + H* → C2H2*", "rev-vdW-DF2": [-0.27, 0.7, 6.0, 7.3, 8.3], "r²SCAN+rVV10": [-0.17, 0.75, 5.4, 6.8, 7.8], "optB88-vdW": [-0.4, 0.7, 6.0, 7.3, 8.3], "RPBE": [-0.39, 0.7, 6.0, 7.3, 8.2], "bonds_at_the_saddle": "C–H 1.61 Å", "log10_prefactor": 13.5}, {"step": "C2H2* → C2H2(g)", "rev-vdW-DF2": [2.86, 2.86, -13.0, -7.8, -4.2], "r²SCAN+rVV10": [3.15, 3.15, -16.1, -10.4, -6.4], "optB88-vdW": [2.71, 2.71, -11.5, -6.6, -3.1], "RPBE": [2.1, 2.1, -5.0, -1.2, 1.5], "log10_prefactor": 17.3}]}]}, "competing_reactions": {"fastest_steps_of_each_reactant_and_ligand": {"Rh(C2H4)2(acac)*": [{"step": "Rh(C2H4)2(acac)* → Rh(CH3C(O)CHC(CH2)O)(C2H4)2* + H*", "rev-vdW-DF2": [-0.34, 0.45, 9.5, 10.1, 10.5], "r²SCAN+rVV10": [-0.42, 0.39, 10.1, 10.6, 10.9], "optB88-vdW": [-0.22, 0.54, 8.4, 9.2, 9.8], "RPBE": [-0.2, 0.55, 8.3, 9.1, 9.7], "bonds_at_the_saddle": "C–H 1.40 Å", "log10_prefactor": 14.0}, {"step": "Rh(C2H4)2(acac)* → Rh(C2H4)(acac)* + C2H4*", "note": "Its top is the highest of several saddles.", "rev-vdW-DF2": [-0.13, 0.38, 9.3, 10.0, 10.4], "r²SCAN+rVV10": [-0.14, 0.44, 8.7, 9.4, 10.0], "optB88-vdW": [-0.09, 0.43, 8.8, 9.6, 10.1], "RPBE": [-0.2, 0.51, 8.0, 8.9, 9.5], "bonds_at_the_saddle": "Rh–C 2.12 Å", "log10_prefactor": 13.3}, {"step": "Rh(C2H4)2(acac)* → Rh(C2H4)2* + acac*", "values": "as above"}, {"step": "Rh(C2H4)2(acac)* → Rh(C2H4)2(acac)(g)", "rev-vdW-DF2": [2.46, 2.46, -6.2, -1.6, 1.6], "r²SCAN+rVV10": [3.12, 3.12, -13.2, -7.4, -3.3], "optB88-vdW": [2.48, 2.48, -6.4, -1.8, 1.4], "RPBE": [-0.47, 0.0, 13.0, 13.1, 13.1], "log10_prefactor": 20.0}], "CH3CH2OH*": [{"step": "acac* + CH3CH2OH* → Hacac* + CH3CH2O*", "rev-vdW-DF2": [-0.13, 0.11, 11.7, 11.7, 11.7], "r²SCAN+rVV10": [-0.17, 0.14, 11.4, 11.4, 11.5], "optB88-vdW": [-0.09, 0.13, 11.5, 11.5, 11.5], "RPBE": [0.04, 0.3, 9.6, 10.0, 10.3], "bonds_at_the_saddle": "O–H 1.41 Å, O–H 1.09 Å", "log10_prefactor": 12.7}, {"step": "CH3CH2OH* → CH3CH2OH(g)", "rev-vdW-DF2": [0.75, 0.75, 8.9, 10.1, 11.0], "r²SCAN+rVV10": [0.95, 0.95, 6.8, 8.4, 9.5], "optB88-vdW": [0.81, 0.81, 8.3, 9.6, 10.5], "RPBE": [-0.05, 0.0, 13.0, 13.1, 13.1], "log10_prefactor": 16.8}, {"step": "CH3CH2OH* → CH3CHOH* + H*", "values": "as above"}], "C2H4*": [{"step": "C2H4* → CH2CH* + H*", "rev-vdW-DF2": [-0.07, 0.45, 9.0, 9.5, 9.9], "r²SCAN+rVV10": [-0.17, 0.44, 9.0, 9.6, 10.0], "optB88-vdW": [0.08, 0.56, 7.8, 8.6, 9.1], "RPBE": [0.13, 0.62, 7.2, 8.1, 8.7], "bonds_at_the_saddle": "C–H 1.61 Å", "log10_prefactor": 13.5}, {"step": "C2H4* → C2H4(g)", "values": "as above"}, {"step": "C2H4* → 2 CH2*", "rev-vdW-DF2": [0.23, 1.23, 0.4, 2.6, 4.1], "r²SCAN+rVV10": [0.11, 1.25, 0.2, 2.4, 3.9], "optB88-vdW": [0.42, 1.32, -0.6, 1.7, 3.4], "RPBE": [0.47, 1.39, -1.3, 1.1, 2.8], "bonds_at_the_saddle": "C–C 1.97 Å", "log10_prefactor": 13.4}], "acac*": [{"step": "acac* + CH3CH2OH* → Hacac* + CH3CH2O*", "values": "as above"}, {"step": "acac* → CH3C(O)CHC(CH2)O* + H*", "values": "as above"}]}, "the_precursor_alone": {"about": "One dose and purge of the precursor on the clean face at 400 °C, in rev-vdW-DF2's simulation.", "gases_given_off_less_taken_up_per_nm2": {"H2(g)": 11, "CO(g)": 4.7, "C2H4(g)": 3.1, "Rh(C2H4)2(acac)(g)": -2.4, "C2H2(g)": 0.052, "CH2CO(g)": 0.022}, "left_on_each_nm2": {"C2*": 4.1, "C*": 1.8, "CHC*": 0.056}, "one_of_its_routes": "Rh(C2H4)2(acac)(g) → Rh(s) + 2 C2H4(g) + 2 CO(g) + 7/2 H2(g) + 3/2 C2*", "steps": [{"step": "Rh(C2H4)2(acac)(g) → Rh(C2H4)2(acac)*", "values": "as above"}, {"step": "Rh(C2H4)2(acac)* → Rh(C2H4)2* + acac*", "values": "as above"}, {"step": "acac* → CH3C(O)CHC(CH2)O* + H*", "values": "as above"}, {"step": "CH3C(O)CHC(CH2)O* → CH2C(O)CHC(CH2)O* + H*", "values": "as above"}, {"step": "CH2C(O)CHC(CH2)O* → CH2C(O)CHC(CH)O* + H*", "values": "as above"}, {"step": "CH2C(O)CHC(CH)O* → CH2C(O)CHCO* + CH*", "values": "as above"}, {"step": "Rh(C2H4)2* → Rh(C2H4)* + C2H4*", "values": "as above"}, {"step": "CH2C(O)CHCO* → CH2C(CH)O* + CO*", "values": "as above"}, {"step": "CH2C(CH)O* → CH2C(C)O* + H*", "values": "as above"}, {"step": "CH2C(C)O* → CH2CO* + C*", "values": "as above"}, {"step": "Rh(C2H4)* → Rh* + C2H4*", "values": "as above"}, {"step": "CH2CO* → CHCO* + H*", "rev-vdW-DF2": [-0.17, 0.5, 9.6, 10.3, 10.8], "r²SCAN+rVV10": [-0.14, 0.56, 8.9, 9.7, 10.3], "optB88-vdW": [-0.12, 0.55, 9.0, 9.8, 10.4], "RPBE": [-0.26, 0.4, 10.6, 11.2, 11.6], "bonds_at_the_saddle": "C–H 1.54 Å", "log10_prefactor": 14.7}, {"step": "CHCO* → CO* + CH*", "rev-vdW-DF2": [-1.19, 0.24, 11.0, 11.4, 11.7], "r²SCAN+rVV10": [-1.33, 0.2, 11.4, 11.8, 12.0], "optB88-vdW": [-1.13, 0.32, 10.1, 10.7, 11.0], "RPBE": [-1.11, 0.31, 10.2, 10.8, 11.1], "bonds_at_the_saddle": "C–C 1.59 Å", "log10_prefactor": 13.5}, {"step": "C2H4* → C2H4(g)", "times": "2", "values": "as above"}, {"step": "CO* → CO(g)", "times": "2", "values": "as above"}, {"step": "CH* → C* + H*", "times": "1/2", "values": "as above"}, {"step": "CH* + C* → CHC*", "times": "3/2", "rev-vdW-DF2": [0.45, 1.33, -1.1, 1.3, 3.1], "r²SCAN+rVV10": [0.57, 1.42, -2.1, 0.5, 2.4], "optB88-vdW": [0.45, 1.31, -1.0, 1.5, 3.2], "RPBE": [0.42, 1.3, -0.8, 1.6, 3.3], "bonds_at_the_saddle": "C–C 2.29 Å", "log10_prefactor": 13.0}, {"step": "CHC* → C2* + H*", "times": "3/2", "rev-vdW-DF2": [0.56, 1.32, 0.6, 2.9, 4.5], "r²SCAN+rVV10": [0.49, 1.31, 0.7, 2.9, 4.5], "optB88-vdW": [0.6, 1.36, 0.2, 2.6, 4.2], "RPBE": [0.59, 1.35, 0.3, 2.6, 4.2], "bonds_at_the_saddle": "C–H 1.63 Å", "log10_prefactor": 14.5}, {"step": "2 H* → H2*, with no saddle by assumption", "times": "7/2", "values": "as above"}, {"step": "H2* → H2(g)", "times": "7/2", "values": "as above"}, {"step": "Rh* → Rh(s)", "values": "as above"}]}, "by_thermodynamics": {"about": "Each reactant's most favourable overall reaction by itself or with the film, whatever its rate, among the calculated solids and this network's gases, by rev-vdW-DF2's free energy at 300 °C.", "Rh(C2H4)2(acac)": {"reaction": "Rh(C2H4)2(acac)(g) → Rh(s) + 17/4 C(s) + CO2(g) + 15/4 CH4(g)", "electronic energy, and free energy at 200, 300 and 400 °C with each gas at 1 bar, in eV": {"rev-vdW-DF2": [-3.92, -6.36, -6.82, -7.26], "r²SCAN+rVV10": [-3.89, -6.33, -6.79, -7.23], "optB88-vdW": [-3.87, -6.32, -6.78, -7.22], "RPBE": [-3.81, -6.25, -6.71, -7.15]}, "agreement": "The functionals agree on the sign at 300 °C, where they differ by up to 0.11 eV, or 2% of its mean size."}, "CH3CH2OH": {"reaction": "CH3CH2OH(g) → 1/2 CO2(g) + 3/2 CH4(g)", "electronic energy, and free energy at 200, 300 and 400 °C with each gas at 1 bar, in eV": {"rev-vdW-DF2": [-0.68, -1.36, -1.48, -1.6], "r²SCAN+rVV10": [-0.68, -1.36, -1.48, -1.6], "optB88-vdW": [-0.71, -1.4, -1.52, -1.63], "RPBE": [-0.92, -1.61, -1.72, -1.84]}, "agreement": "The functionals agree on the sign at 300 °C, where they differ by up to 0.24 eV, or 15% of its mean size."}}, "decomposition_in_the_gas": {"method": "Single points in Gaussian bases in our DFT code, on PBE0-D3(BJ) structures, for the single steps that a search with the learned potential OrbMol-v2 found likeliest. Saddles have transition-state theory's rates, and bonds that break without one a ceiling, from rejoining at every collision. The rates are for 10 Pa of the vapour in 100 Pa of N2, and are forward ones alone, so less is lost where the products rejoin. Surfaces, chains and routes of several steps aren't counted, and can be far faster. Against 5 measured rates of silanes' and aluminium alkyls' eliminations at high pressure, the rates were off by a mean factor of 18.1 in ωB97M-V, 19.8 in PBE0-D3(BJ) and 86.0 in r²SCAN-D4. As free-energy barriers, in ωB97M-V, 8 differences between them of over 0.2 eV (0.68 on average) were 29% off, and 100% had the right sign. So ωB97M-V missed our pass mark (tenfold, with differences under 50% off and 85% right in sign). No transition metal's rate was checked, nor the slowing at low pressure. These rates aren't in the simulation.", "Rh(C2H4)2(acac)": {"fastest_at_400_°C": "Rh(C2H4)2(acac) → Rh(C2H4)(acac) + C2H4", "log10 of a ceiling on the calculated channels' forward rate per second at 200, 300 and 400 °C": {"ωB97M-V": [1.4, 4.4, 6.1], "PBE0-D3(BJ)": [0.0, 3.3, 5.5], "r²SCAN-D4": [-1.6, 2.0, 4.5], "ωB97M(2)": [-1.4, 2.2, 4.6], "CCSD(T)": [-1.0, 2.5, 4.9]}}, "CH3CH2OH": {"fastest_at_400_°C": "CH3CH2OH → C2H4 + H2O", "log10 of the calculated channels' forward rate per second at 200, 300 and 400 °C": {"ωB97M-V": [-16.4, -11.2, -7.5], "PBE0-D3(BJ)": [-16.1, -10.9, -7.2], "r²SCAN-D4": [-14.7, -9.7, -6.2], "ωB97M(2)": [-16.9, -11.6, -7.8], "CCSD(T)": [-17.1, -11.8, -7.9]}}}}, "simulated_growth": {"about": "Simulated every 25 °C. Growth is the metal's atoms a nm² in the last cycle, and counts from 0.15. It's unlimited, as in chemical vapour deposition, if it's over 30 or if a dose of the precursor by itself still deposits over a quarter as much after 200 to 1,900 s of it, on the shared steps, which lack any traps or routes that this cycle's add. That deposit may then still be changing, by tenfold or more. What one reactant deposits otherwise is named at about that share, and etching is a net loss of the metal. Such rates assume an endless supply of gas. Self-limited growth needn't be saturated, since the cycle may clear the residues that stop a reactant by itself. A window is where growth is self-limited, the metal's share of the deposit is within 9 at.% of the film's, the precursor doesn't go on depositing with its residues, and no foreign solid is named. One is named only if it's favoured at the end of every dose (in unlimited growth, of the precursor's), among the elements and the incomplete set of compounds, nearly all binary, that were calculated. The face also has to hold over one atom a nm² of each of its foreign elements, even if only in whole ligands, so a solid may be favoured within a window too. Of several, the one that gains most for each of its atoms is named, though another may be more stable. All four functionals put every checked deposition from a halide, a carbonyl or RuO4 too far uphill, by about half of its enthalpy's mean size, so a lack of growth, or etching, may be false even where they agree.", "doubt": "The precursor's carbon has no sink in the model's main runs, so any that stays shuts the face, and limits the growth by assumption. A lack of deposition by the precursor alone, or a window's upper end, is therefore no sign that it's stable. In the other limit, if its carbon can also become graphite with no barrier, which may be too easy, the precursor alone first goes on depositing at 150 °C in rev-vdW-DF2. Only bare C atoms and chains become graphite, so any other fragments can jam the face, and delay that by over 100 K. Near or below the simulated amounts of CHC*, DFT's layers rebuild the face or react, so their saturation is unsure, and a real face may go on reacting.", "rev-vdW-DF2": {"outcomes": {"50 to 625 °C": "no growth of Rh, with solid C favoured", "650 °C": "self-limited growth, with solid C favoured"}, "°C": [100, 150, 200, 250, 300, 350, 400], "Rh in a cycle": [0, 0, 0, 0, 0.0057, 0.011, 0.019], "Rh from the precursor alone, with no sink for its carbon": [0, 0, 0, 0, 0, 0, 0], "Rh from the precursor alone, if its residues can form solids, and its carbon graphite, with no barrier": [0.028, 0.38, 3.2, 44, 410, 2700, 13000], "C left in broken ligands by its first dose": [14, 13, 10, 9.7, 10, 10, 10], "at_400_°C_where_the_cycles_give_no_growth": {"left_on_each_nm2": {"C2*": 4.9, "C*": 1.1, "CHC*": 0.056}, "most_limiting_step": "C2H2* → C2H2(g), in the dose and purge of CH3CH2OH. Its barrier on the bare face is 2.86 eV. Made ten times faster both ways, it raises the growth a few cycles later from 0.019 to 0.3, the most of 34 tried that pile up no residue. Over the last 20 of 200 more cycles the mean growth is 0.3 with that haste, and 0.019 without."}}, "r²SCAN+rVV10": {"outcomes": {"50 to 450 °C": "no growth of Rh, with solid C favoured", "475 to 650 °C": "self-limited growth, with solid C favoured"}, "°C": [100, 150, 200, 250, 300, 350, 400], "Rh in a cycle": [0, 0, 0, 0, 0.0059, 0.025, 0.069], "Rh from the precursor alone, with no sink for its carbon": [0, 0, 0, 0, 0, 0.0064, 0.0066], "Rh from the precursor alone, if its residues can form solids, and its carbon graphite, with no barrier": [0.016, 0.027, 1.5, 25, 250, 1800, 8900], "C left in broken ligands by its first dose": [16, 15, 12, 12, 11, 11, 12], "at_400_°C_where_the_cycles_give_no_growth": {"left_on_each_nm2": {"C2*": 5.4, "C*": 0.69, "CHC*": 0.16}, "most_limiting_step": "C2H2* → C2H2(g), in the dose and purge of CH3CH2OH. Its barrier on the bare face is 3.15 eV. Made ten times faster both ways, it raises the growth a few cycles later from 0.069 to 0.7, the most of 29 tried that pile up no residue. Over the last 20 of 200 more cycles the mean growth is 0.71 with that haste, and 0.069 without."}}, "optB88-vdW": {"outcomes": {"50 to 350 °C": "no growth of Rh, with solid C favoured", "375 to 650 °C": "self-limited growth, with solid C favoured"}, "°C": [100, 150, 200, 250, 300, 350, 400], "Rh in a cycle": [0, 0, 0, 0.0092, 0.035, 0.1, 0.26], "Rh from the precursor alone, with no sink for its carbon": [0, 0, 0, 0.0062, 0.011, 0.013, 0.017], "Rh from the precursor alone, if its residues can form solids, and its carbon graphite, with no barrier": [0.0087, 0.78, 13, 170, 1400, 8500, 39000], "C left in broken ligands by its first dose": [15, 13, 12, 11, 11, 11, 11], "at_350_°C_where_the_cycles_give_no_growth": {"left_on_each_nm2": {"C2*": 4.8, "C*": 0.95, "CHC*": 0.2, "CH*": 0.1}, "most_limiting_step": "C2H2* → C2H2(g), in the dose and purge of CH3CH2OH. Its barrier on the bare face is 2.71 eV. Made ten times faster both ways, it raises the growth a few cycles later from 0.1 to 2, the most of 29 tried that pile up no residue. Over the last 20 of 200 more cycles the mean growth is 2 with that haste, and 0.1 without."}}, "RPBE": {"outcomes": {"50 to 325 °C": "no growth of Rh", "350 to 650 °C": "no growth of Rh, with solid C favoured"}, "°C": [100, 150, 200, 250, 300, 350, 400], "Rh in a cycle": [0, 0, 0, 0, 0, 0, 0], "Rh from the precursor alone, with no sink for its carbon": [0, 0, 0, 0, 0, 0, 0], "Rh from the precursor alone, if its residues can form solids, and its carbon graphite, with no barrier": [0, 0, 0, 0, 0, 0, 0], "C left in broken ligands by its first dose": [0, 0, 0, 0, 0, 0, 0], "at_400_°C_where_the_cycles_give_no_growth": {"left_on_each_nm2": {"C*": 1.3}, "most_limiting_step": "The face is still slowly filling with C, of which the doses remove less than they bring."}}, "rev-vdW-DF2, if every adsorbate crowds every other": {"50 to 550 °C": "no growth of Rh, with solid C favoured", "575 to 650 °C": "self-limited growth, with solid C favoured"}}, "one_simulated_cycle": {"about": "Cycle 4 of rev-vdW-DF2's simulation at 650 °C, on each nm². Only the largest amounts are given.", "doses": [{"dose": "Rh(C2H4)2(acac)", "gases_given_off_less_taken_up": {"H2(g)": 0.47, "C2H4(g)": 0.35, "CO(g)": 0.26, "Rh(C2H4)2(acac)(g)": -0.17, "CH2CO(g)": 0.085, "C2H2(g)": 0.052}, "left_after_its_purge": {"C2*": 3.7, "C*": 2.2}}, {"dose": "CH3CH2OH", "gases_given_off_less_taken_up": {"H2(g)": 47, "CH3CH2OH(g)": -27, "CH3CHO(g)": 9.3, "CO(g)": 8.6, "CH2CO(g)": 7.1, "C2H2(g)": 4.5, "CH2CHOH(g)": 2.4}, "left_after_its_purge": {"C2*": 3.4, "C*": 2.5}}]}, "simulated_window_up_to_400_°C": {"rev-vdW-DF2": "none", "r²SCAN+rVV10": "none", "optB88-vdW": "none", "RPBE": "none", "agreement": "No functional has one.", "rev-vdW-DF2, if every adsorbate crowds every other": "none", "self-limited growth, without the window's other conditions": {"rev-vdW-DF2": "none", "r²SCAN+rVV10": "none", "optB88-vdW": "375 to 400 °C", "RPBE": "none"}}}